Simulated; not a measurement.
{"formula": "Cu2P2O7", "space_group": "C2/c", "property": "altermagnetism and spin splitting", "method": {"name": "r²SCAN", "program": "dft", "known_error": "Its classing of a given order agreed with a second analysis for all 137 antiferromagnets in our tests, so it is as sure as the calculated order and structure."}, "notes": ["These values belong to the calculated collinear order, which may well not be the real one, and another order would have others.", "In the calculated order, spins are opposed in all of the Cu–Cu pairs at 3.06 Å and in none at 3.29 Å. The real crystal's pattern can be another.", "The remaining notes are on the crystal's structure and ground state.", "r²SCAN can choose the wrong magnetic order, or give one to a crystal that really has none."], "caution": "The crystal's structure or ground state is in some doubt; see the notes after the results.", "values": {"is_altermagnet": false, "largest_spin_moment_within_a_sphere_μB": 0.72, "best_other_order_less_best_altermagnet_meV_per_magnetic_atom": -12}, "structure": {"cell": {"a": 7.034, "b": 8.111, "c": 9.225, "beta": 110.72}, "sites": [["Cu", "8f", 0.0244, 0.1867, 0.4915], ["P", "8f", 0.1925, 0.4887, 0.7067], ["O", "4e", 0, 0.5599, 0.25], ["O", "8f", 0.1277, 0.0009, 0.137], ["O", "8f", 0.164, 0.3509, 0.121], ["O", "8f", 0.2229, 0.3432, 0.6134]], "relaxed_in": "r²SCAN", "starting_structure": "a measured one from the Crystallography Open Database"}, "ground_state": {"method": "r²SCAN", "program": "dft", "energy_above_hull_meV_per_atom": 0, "magnetic_order": "antiferromagnetic"}, "notes_on_the_results": {"notes": ["It isn't an altermagnet, since a translation takes one spin's atoms to the other's, which makes the two spins' bands the same at every k-point. Of the orders that were searched, the best altermagnet lies 12 meV per Cu higher. That compares the best order of each sort on the structure and k-points of the search's rougher runs, and so leaves out what each gains by relaxing.", "The remaining notes are on the crystal's structure and ground state.", "Without a U, the gap in r²SCAN of a compound with moments on an open d shell can be several times too narrow."]}}